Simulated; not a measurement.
{"formula": "La4Bi2SbAs", "space_group": "P2/m", "property": "Bader charges", "method": {"name": "r²SCAN+rVV10, with Bader's analysis of the density", "program": "our DFT code", "known_error": "In our tests on over 100 crystals, our DFT code's and VASP's mean charges of an element differed by 0.01 e in the median, and by about 0.3 e at most, in perchlorates, where our DFT code's match a calculation with all the electrons."}, "notes": ["A Bader charge is not an oxidation state: in a salt it's usually smaller, and in an alloy it also counts how the atoms share the space.", "Our own script averages the atoms' charges, and gives any maximum of the density on a bond between two like atoms of a non-metal or metalloid to those atoms.", "Electrons between the atoms, as in an electride, count as an atom's unless the density has a maximum there.", "The values leave out spin–orbit coupling."], "values": {"mean_charges_e": {"La": 1.59, "Bi": -1.52, "Sb": -1.61, "As": -1.72}, "mean_basin_volumes_Å3": {"La": 24.5, "Bi": 46.2, "Sb": 44.1, "As": 38.9}}, "structure": {"cell": {"a": 7.947, "b": 4.581, "c": 7.96, "beta": 109.38}, "sites": [["La", "2m", 0.2539, 0, 0.7407], ["La", "2n", 0.2614, 0.5, 0.264], ["Bi", "1a", 0, 0, 0], ["Bi", "1e", 0.5, 0.5, 0], ["Sb", "1f", 0, 0.5, 0.5], ["As", "1g", 0.5, 0, 0.5]], "relaxed_in": "r²SCAN+rVV10", "starting_structure": "a calculated one from the Alexandria database"}, "ground_state": {"method": "r²SCAN+rVV10", "program": "our DFT code", "energy_above_hull_meV_per_atom": 23, "magnetic_order": "none"}, "notes_on_the_results": {"notes": ["The remaining notes are on the crystal's structure and ground state.", "Spin–orbit coupling takes the ground state's density of states at the Fermi level from 0.07 to 0.12 per eV per atom."]}, "run_times": {"this_property": ["Our DFT code, r²SCAN+rVV10 single point with Bader charges (8 atoms, 336 k-points): 18 s on 16 vCPUs (AMD EPYC)."]}}